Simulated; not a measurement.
{"formula": "Cs2ZnOs(CN)6", "space_group": "Fm-3m", "property": "elastic stiffness", "method": {"name": "r²SCAN, from the stresses under strains of about 1% with the atoms relaxed, at 0 K", "program": "dft", "known_error": "In our tests of r²SCAN on semiconductors and insulators without moments, the bulk modulus was typically 6% from the measured one (167 crystals), and the shear modulus 4%, mostly too high (57)."}, "notes": ["The constants are the independent ones, in Voigt's notation.", "The first three moduli are a polycrystal's, as Hill's means of Reuss's and Voigt's bounds, and they give the sound speeds and the Debye temperature. The hydrostatic bulk modulus is a single crystal's, in the limit of zero pressure. The minimum conductivity is Cahill's estimate of what vibrations alone would carry in the same solid fully disordered, at high temperature, and isn't the crystal's.", "An elastically stable crystal can still have unstable vibrations.", "The values leave out spin–orbit coupling.", "The remaining notes are on the crystal's structure and ground state.", "The gap in r²SCAN is typically 20 to 30% too narrow, by our tests.", "With spin–orbit coupling a gap in r²SCAN is usually too narrow, so it needn't be nearer the real one than the gap without."], "caution": "Some of these results are doubtful; see the notes after them.", "structure": {"cell": {"a": 10.614}, "sites": [["Cs", "8c", 0.25, 0.25, 0.25], ["Zn", "4a", 0, 0, 0], ["Os", "4b", 0.5, 0.5, 0.5], ["C", "24e", 0.31, 0, 0], ["N", "24e", 0.2, 0, 0]], "relaxed_in": "r²SCAN", "starting_structure": "a calculated one from the Materials Cloud three-dimensional crystals database, as copied in the data set Massive Atomic Diversity"}, "values": {"bulk_modulus_GPa": 64.2, "shear_modulus_GPa": 10.1, "young_modulus_GPa": 28.9, "poisson_ratio": 0.43, "elastically_stable": true, "elastic_constants_GPa": {"C11": 104, "C12": 44.1, "C44": 3.8}, "density_g_per_cm3": 3.76, "hydrostatic_bulk_modulus_GPa": 64.2, "bulk_modulus_bounds_GPa": [64.2, 64.2], "shear_modulus_bounds_GPa": [5.9, 14.4], "universal_anisotropy_index": 7.1, "bulk_over_shear_modulus": 6.34, "young_moduli_along_x_y_z_GPa": [78.3, 78.3, 78.3], "linear_compressibilities_along_x_y_z_per_TPa": [5.19, 5.19, 5.19], "longitudinal_sound_speed_km_per_s": 4.54, "transverse_sound_speed_km_per_s": 1.64, "mean_sound_speed_km_per_s": 1.86, "debye_temperature_K": 209, "minimum_lattice_thermal_conductivity_W_per_m_K": 0.62}, "ground_state": {"method": "r²SCAN", "program": "dft", "energy_above_hull_meV_per_atom": 0, "magnetic_order": "none"}, "notes_on_the_results": {"notes": ["The crystal is so anisotropic that its polycrystal's shear modulus, and what follows from that, is only a rough guide."]}, "run_times": {"this_property": ["r²SCAN relaxation in a fixed cell for the elastic constants, 2 runs (16 atoms, 4×4×4 k-mesh): 10 s (4 steps) and 15 s (5 steps) on 16 vCPUs (AMD EPYC).", "r²SCAN relaxation in a fixed cell for the elastic constants (16 atoms, 4×4×4 k-mesh, 2 steps): 9 s on 4 vCPUs (AMD EPYC).", "Together these used 7.3 vCPU-minutes."]}}